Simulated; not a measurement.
{"material": "Sc3TlC", "space_group": "Pm-3m (221)", "method": "Plane-wave PAW DFT in our DFT code, on a perfect, fully ordered crystal, which may really be disordered, or stable only at another pressure or temperature. The main method, r²SCAN, relaxed it at 0 K within its space group, and searched its primitive cell for a lower electronic or magnetic state. Its Fermi surface is in r²SCAN, PBEsol, LAK (the meta-GGA of Lebeda, Aschebrock and Kümmel), HSE06 and r²SCAN with spin–orbit coupling, all from that structure and any moments, with no further search. Spin–orbit coupling is left out unless it's named. The interpolated bands were cut into sheets at a row of energies, for a thermal mean at 295 K, and Chambers's formula was summed over the electrons' semiclassical orbits on them, without magnetic breakdown. Except in any section on phonons, the scattering isn't calculated. Every state is assumed to have either the same mean free path λ or the same relaxation time, whose size then cancels from the weak-field Hall coefficient. The Hall tensors for assumed scattering in r²SCAN, PBEsol, LAK, HSE06 and r²SCAN with spin–orbit coupling, at 295 K, and any bands' parts of them, come instead from further runs, in which our own code summed the weak-field limit of Chambers's formula over the sheets' triangles, with no orbits. Those sheets were cut at the usual accuracy.", "definitions": "The Hall tensor R is that of E = (R B) × J, and is negative for electrons. Its mean is a third of its trace. The Hall density is 1/|eR|, from that mean, and counts the carriers only for a single round pocket. ρλ is the resistivity times an equal path, and its mean is that of the mean conductivity. The Hall mobility is the size of the mean R over the mean resistivity, so in an anisotropic metal it mixes directions. It's left out where the anisotropy is extreme, or puts it above the mobility for every choice of axes. The ballistic conductance is per area of the named plane. x lies along a, y in the plane of a and b, and z at right angles to both.", "tests": "Our tests, as shares of a Hall tensor's largest component (or of 0.5e-10 m³/C, if that is more), for assumed scattering: in the main method, finer meshes and sheets moved about 4,000 metals' tensors at 0 K by a median 0.3%, about one in 100 by over 10%, and the worst by 56%. Our own sum over the triangles stands in for the orbits where the usual sheets failed, where ρλ differs over tenfold between directions, or where the tensors at 0 and 295 K lie very far apart. In PBEsol, VASP with BoltzTraP2 repeated 131 cells of up to 8 atoms within a median 2.5% for equal paths and 5% for equal times, though a tenth were over about 20% off, and the worst 73%. The finer settings moved the mean transverse magnetoresistance at 100 T nm by a median 0.3% of itself and up to 20%, where it's over 0.001%. HSE06's k-mesh is twice as coarse as the others', and neither it nor the phonons' meshes were tested.", "lab_check": "Our Hall coefficients missed their lab check, which was fixed beforehand for equal paths. In 15 nonmagnetic compounds at room temperature, two of them silicides and none an aluminide, the main method's differed from the measured ones by a median 59%, with one sign wrong, and 5 of 14 elements' signs were wrong too. For equal times the compounds' differed by 57%, with no sign wrong. With the phonons' own scattering they differed by 39%, with no sign wrong, in the 14 that gave a value. Most of the measurements are of films or were read off figures, and three doubtful ones were left out. Other studies of three of our worst misses, which we looked for only afterwards, differ from those used by up to tenfold and lie nearer to ours, so these figures may overstate our errors up to twofold.", "series": ["Crystals in Pm-3m with 1 C, 1 Tl and 3 X in the primitive cell: Hall coefficients", "Crystals in Pm-3m with 1 C, 3 Sc and 1 X in the primitive cell: Hall coefficients"], "doubts": ["Some of these results are doubtful; see the notes after them."], "with_the_phonons'_scattering": "Its phonons weren't calculated, so its stability is unchecked too.", "Hall_coefficient_at_295_K_for_assumed_scattering_1e-10_m3_C": {"r²SCAN": {"equal_mean_free_paths": -173.0, "equal_relaxation_times": -126.0}, "PBEsol": {"equal_mean_free_paths": -108.0, "equal_relaxation_times": -186.0}, "LAK": {"equal_mean_free_paths": -184.0, "equal_relaxation_times": -122.0}, "HSE06": {"equal_mean_free_paths": -263.0, "equal_relaxation_times": -127.0}, "r²SCAN with spin–orbit coupling": {"equal_mean_free_paths": -123.0, "equal_relaxation_times": -101.0}}, "its_mean_for_equal_paths": {"sign": "All 5 methods with a value have it negative, though they share that assumption.", "range_across_methods_1e-10_m3_C": 155.0, "as_percent_of_their_mean_size": 91.0}, "from_that_mean": {"r²SCAN": {"sign": "as of electrons", "Hall_density_1e22_per_cm3": 0.0362, "Hall_density_per_atom": 0.00675, "Hall_mobility_for_each_nm_of_path_cm2_V_s": 4.46}, "PBEsol": {"sign": "as of electrons", "Hall_density_1e22_per_cm3": 0.0576, "Hall_density_per_atom": 0.0108, "Hall_mobility_for_each_nm_of_path_cm2_V_s": 2.94}, "LAK": {"sign": "as of electrons", "Hall_density_1e22_per_cm3": 0.0338, "Hall_density_per_atom": 0.00632, "Hall_mobility_for_each_nm_of_path_cm2_V_s": 6.08}, "HSE06": {"sign": "as of electrons", "Hall_density_1e22_per_cm3": 0.0238, "Hall_density_per_atom": 0.00444, "Hall_mobility_for_each_nm_of_path_cm2_V_s": 7.17}, "r²SCAN with spin–orbit coupling": {"sign": "as of electrons", "Hall_density_1e22_per_cm3": 0.0508, "Hall_density_per_atom": 0.00949, "Hall_mobility_for_each_nm_of_path_cm2_V_s": 2.84}}, "by_band_in_r²SCAN_for_equal_paths": {"about": "The bands near the Fermi level, upwards in energy, but for those with next to no part. Two that a screw axis sticks together on a face of the zone count as one.", "bands": [{"percent_of_the_conductivity": 0.1, "part_of_the_mean_Hall_coefficient_1e-10_m3_C": 0.694}, {"percent_of_the_conductivity": 2.0, "part_of_the_mean_Hall_coefficient_1e-10_m3_C": 26.5}, {"percent_of_the_conductivity": 42.4, "part_of_the_mean_Hall_coefficient_1e-10_m3_C": 207.0}, {"percent_of_the_conductivity": 53.2, "part_of_the_mean_Hall_coefficient_1e-10_m3_C": -395.0}, {"percent_of_the_conductivity": 2.3, "part_of_the_mean_Hall_coefficient_1e-10_m3_C": -12.0}]}, "magnetoresistance": {"about": "The rise of the resistivity in a field, in % and to no finer than 0.001, for equal paths. It depends only on the field times the path. A mean is over fields and currents along x, y and z. These values have no lab check.", "transverse_mean": {"r²SCAN": {"100 T nm": 6.8, "1000 T nm": 220.0}, "PBEsol": {"100 T nm": 6.5, "1000 T nm": 190.0}, "LAK": {"100 T nm": 6.1, "1000 T nm": 220.0}, "HSE06": {"100 T nm": 6.8, "1000 T nm": 260.0}, "r²SCAN with spin–orbit coupling": {"100 T nm": 5.9, "1000 T nm": 190.0}}, "longitudinal_mean": {"r²SCAN": {"100 T nm": 1.7, "1000 T nm": 12.0}, "PBEsol": {"100 T nm": 1.4, "1000 T nm": 9.3}, "LAK": {"100 T nm": 1.6, "1000 T nm": 13.0}, "HSE06": {"100 T nm": 1.6, "1000 T nm": 12.0}, "r²SCAN with spin–orbit coupling": {"100 T nm": 2.8, "1000 T nm": 18.0}}}, "Fermi_surface": {"r²SCAN": {"rho_lambda_1e-16_ohm_m2": 387.0, "mean_speed_1e5_m_s": 2.16, "ballistic_conductance_1e15_S_m2": {"(001)": 0.0206, "(110)": 0.0185, "(111)": 0.019}}, "PBEsol": {"rho_lambda_1e-16_ohm_m2": 368.0, "mean_speed_1e5_m_s": 1.77, "ballistic_conductance_1e15_S_m2": {"(001)": 0.0217, "(110)": 0.0194, "(111)": 0.0199}}, "LAK": {"rho_lambda_1e-16_ohm_m2": 304.0, "mean_speed_1e5_m_s": 2.5, "ballistic_conductance_1e15_S_m2": {"(001)": 0.0263, "(110)": 0.0236, "(111)": 0.0243}}, "HSE06": {"rho_lambda_1e-16_ohm_m2": 366.0, "mean_speed_1e5_m_s": 2.91, "ballistic_conductance_1e15_S_m2": {"(001)": 0.0217, "(110)": 0.0196, "(111)": 0.0201}}, "r²SCAN with spin–orbit coupling": {"rho_lambda_1e-16_ohm_m2": 432.0, "mean_speed_1e5_m_s": 1.78, "ballistic_conductance_1e15_S_m2": {"(001)": 0.0182, "(110)": 0.0167, "(111)": 0.0171}}}, "at_0_K": {"Hall_coefficient_1e-10_m3_C": {"r²SCAN": {"equal_mean_free_paths": -565.0, "equal_relaxation_times": -493.0}, "PBEsol": {"equal_mean_free_paths": -650.0, "equal_relaxation_times": -869.0}, "LAK": {"equal_mean_free_paths": -360.0, "equal_relaxation_times": -264.0}, "HSE06": {"equal_mean_free_paths": -460.0, "equal_relaxation_times": -285.0}, "r²SCAN with spin–orbit coupling": {"equal_mean_free_paths": -887.0, "equal_relaxation_times": -619.0}}, "largest_change_of_a_component_with_finer_meshes_and_sheets_in_r²SCAN": {"equal_mean_free_paths": {"1e-10_m3_C": 1.0, "percent_of_the_largest_component": 0.2}, "equal_relaxation_times": {"1e-10_m3_C": 0.85, "percent_of_the_largest_component": 0.2}}}, "copper_calculated_likewise": {"Hall_coefficient_at_295_K_1e-10_m3_C": {"with_the_phonons'_scattering": {"r²SCAN": -0.399, "PBEsol": -0.389, "RPBE": -0.477}, "equal_mean_free_paths": {"r²SCAN": -0.357, "PBEsol": -0.358, "LAK": -0.35, "HSE06": -0.375}, "equal_relaxation_times": {"r²SCAN": -0.452, "PBEsol": -0.453, "LAK": -0.444, "HSE06": -0.472}}, "transverse_magnetoresistance_at_100_T_nm_percent": {"r²SCAN": 0.027, "PBEsol": 0.027, "LAK": 0.027, "HSE06": 0.028}}, "structure_in_r²SCAN": {"conventional_cell": {"lengths_A": [4.5363, 4.5363, 4.5363], "angles_deg": [90.0, 90.0, 90.0]}, "primitive_vectors_A": [[4.5363, 0.0, 0.0], [0.0, 4.5363, 0.0], [0.0, 0.0, 4.5363]], "fractional_sites": [["Sc", 0.0, 0.5, 0.5], ["Sc", 0.5, 0.0, 0.5], ["Sc", 0.5, 0.5, 0.0], ["Tl", 0.0, 0.0, 0.0], ["C", 0.5, 0.5, 0.5]]}, "notes_on_the_results": {"doubts": ["In r²SCAN, PBEsol, LAK, HSE06 and r²SCAN with spin–orbit coupling its Fermi surface is small, so a slight shift of its bands or slight doping could change these values greatly."]}, "run_times": ["r²SCAN relaxation of the crystal, with a search for lower electronic states, in our DFT code (5 atoms): 18 s on 32 vCPUs (AMD EPYC).", "r²SCAN Fermi sheets at 295 K, with their orbits in a magnetic field, in our DFT code (5 atoms): 57 s on 16 vCPUs (AMD EPYC 9755).", "r²SCAN Fermi sheets at 0 K, with their orbits in a magnetic field, in our DFT code, 2 runs (5 atoms): 8 to 11 s each on 16 vCPUs (AMD EPYC, Intel Xeon).", "PBEsol Fermi sheets at 295 K, with their orbits in a magnetic field, in our DFT code (5 atoms): 53 s on 16 vCPUs (Intel Xeon).", "PBEsol Fermi sheets at 0 K, with their orbits in a magnetic field, in our DFT code (5 atoms): 5 s on 16 vCPUs (AMD EPYC).", "LAK Fermi sheets at 295 K, with their orbits in a magnetic field, in our DFT code (5 atoms): 17 s on 16 vCPUs (AMD EPYC).", "LAK Fermi sheets at 0 K, with their orbits in a magnetic field, in our DFT code (5 atoms): 6 s on 16 vCPUs (AMD EPYC).", "HSE06 Fermi sheets at 295 K, with their orbits in a magnetic field, in our DFT code (5 atoms): 53 s on 16 vCPUs (AMD EPYC 9755).", "HSE06 Fermi sheets at 0 K, with their orbits in a magnetic field, in our DFT code (5 atoms): 19 s on 16 vCPUs (AMD EPYC).", "r²SCAN with spin–orbit coupling Fermi sheets at 295 K, with their orbits in a magnetic field, in our DFT code (5 atoms): 89 s on 16 vCPUs (Intel Xeon).", "r²SCAN with spin–orbit coupling Fermi sheets at 0 K, with their orbits in a magnetic field, in our DFT code (5 atoms): 61 s on 16 vCPUs (Intel Xeon).", "r²SCAN Fermi sheets at 295 K, for the sum over their triangles, in our DFT code (5 atoms): 74 s on 16 vCPUs (Intel Xeon).", "PBEsol Fermi sheets at 295 K, for the sum over their triangles, in our DFT code (5 atoms): 39 s on 16 vCPUs (AMD EPYC).", "LAK Fermi sheets at 295 K, for the sum over their triangles, in our DFT code (5 atoms): 32 s on 16 vCPUs (Intel Xeon).", "HSE06 Fermi sheets at 295 K, for the sum over their triangles, in our DFT code (5 atoms): 85 s on 16 vCPUs (Intel Xeon).", "r²SCAN with spin–orbit coupling Fermi sheets at 295 K, for the sum over their triangles, in our DFT code (5 atoms): 106 s on 16 vCPUs (AMD EPYC)."]}